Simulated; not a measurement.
{"formula": "RbMgH3", "space_group": "P6_3/mmc", "property": "lattice thermal conductivity", "of": {"temperature_K": 300}, "method": {"name": "the phonons' Boltzmann equation with three-phonon, four-phonon and isotope scattering, and wave-like tunnelling between branches, on forces from r²SCAN", "program": "The DFT code, phono3py 4.13 and FourPhonon 1.3, with our own scripts for the force constants", "known_error": "In our test of r²SCAN near 300 K on 44 crystals that are bonded in three dimensions, it lay typically 13% above single crystals' measured values and 50% above polycrystals', and one in ten was off by a factor of 2. None of those was a metal or a magnet, or held hydrogen."}, "notes": ["The crystal is taken as perfectly ordered, and any mixing of its elements on one kind of site, as in a solid solution, would usually lower the conductivity, and greatly if their masses differ widely.", "The conductivity is a mean over directions, for the perfect lattice as it is at 0 K, whether or not that survives to this temperature.", "The force constants were fitted to the forces in 44 randomly displaced supercells, with Born charges found by perturbation theory with r²SCAN.", "The strongest bonds set the cubic forces' share, which says little of a loosely held atom.", "The carriers' medians are weighted by the heat that each mode carries, and that of the free path needn't be the product of the other two. These medians follow whichever modes still carry the heat, so more scattering can raise them.", "Branches are counted from the lowest at each wavevector.", "The phonons' mesh has 147 wavevectors, and a listed mode's share of the heat is that of all its equivalent wavevectors together. The modes nearest Γ also stand for the longer waves that the mesh misses, so their shares, and those of the lowest frequencies, depend on the mesh.", "Tunnelling between branches is in the conductivity, and is left out of the shares of the heat and of the medians.", "Hydrogen's zero-point motion is large, and its effect on the force constants is left out. In our test, r²SCAN gave LiH 1.5 times its measured conductivity, and NaH 3 times a pressed pellet's.", "An element's sites are numbered in the order in which the structure lists them.", "Wavevectors q are in the reciprocal axes of the conventional cell.", "The remaining notes are on the crystal's structure and ground state.", "The gap in r²SCAN is typically 20 to 30% too narrow, by our tests."], "structure": {"cell": {"a": 5.885, "c": 14.271}, "sites": [["Rb", "2b", 0, 0, 0.25], ["Rb", "4f", "1/3", "2/3", 0.0956], ["Mg", "2a", 0, 0, 0], ["Mg", "4f", "1/3", "2/3", 0.654], ["H", "6h", 0.5239, 0.0478, 0.25], ["H", "12k", 0.166, 0.332, 0.5798]], "relaxed_in": "r²SCAN", "starting_structure": "a calculated one from the Materials Project"}, "values": {"conductivity_W_per_m_K": 6.6, "conductivity_by_axis_W_per_m_K": {"a": 6.6, "b": 6.6, "c": 6.8}, "isotopically_pure_conductivity_W_per_m_K": 7.0, "conductivity_in_100_nm_grains_W_per_m_K": 3.4, "conductivity_by_axis_within_one_100_nm_grain_W_per_m_K": {"a": 3.5, "b": 3.5, "c": 3.2}, "frequency_below_which_heat_is_carried_in_100_nm_grains_cm-1": {"50%": 57, "90%": 199}, "percent_of_heat_by_the_lowest_three_branches_in_100_nm_grains": 59, "lattice_thermal_diffusivity_mm2_per_s": 4.0, "isochoric_heat_capacity_MJ_per_m3_K": 1.64, "heat_carriers": {"median_free_path_nm": 90, "median_speed_km_per_s": 2.8, "median_lifetime_ps": 32, "percent_of_heat_capacity_that_carries_half_the_heat": 0.72}, "frequency_below_which_heat_is_carried_cm-1": {"50%": 50, "90%": 82}, "percent_of_heat_by_frequency_cm-1": {"0 to 50": 49, "50 to 75": 38, "75 to 100": 6, "100 to 125": 0, "125 to 150": 0, "150 to 175": 0, "175 to 200": 2, "200 to 225": 2, "over 225": 3}, "percent_of_heat_by_branch": {"1": 19, "2": 27, "3": 25, "4": 5, "5": 11, "6": 1, "7 to 90": 11}, "modes_that_carry_the_most_heat": [{"branch": 3, "at": "q = (1/7, 0, 0)", "equivalent_wavevectors": 6, "frequency_cm-1": 47, "speed_km_per_s": 4.6, "lifetime_ps": 50, "percent_of_heat": 12.0}, {"branch": 2, "at": "q = (1/7, 0, 1/3)", "equivalent_wavevectors": 12, "frequency_cm-1": 41, "speed_km_per_s": 3.0, "lifetime_ps": 61, "percent_of_heat": 10.2}, {"branch": 5, "at": "q = (1/7, 0, 1/3)", "equivalent_wavevectors": 12, "frequency_cm-1": 57, "speed_km_per_s": 3.9, "lifetime_ps": 28, "percent_of_heat": 8.4}, {"branch": 3, "at": "q = (0, 0, 1/3)", "equivalent_wavevectors": 2, "frequency_cm-1": 42, "speed_km_per_s": 4.9, "lifetime_ps": 88, "percent_of_heat": 7.6}, {"branch": 1, "at": "q = (1/7, 0, 1/3)", "equivalent_wavevectors": 12, "frequency_cm-1": 37, "speed_km_per_s": 2.8, "lifetime_ps": 33, "percent_of_heat": 4.9}, {"branch": 2, "at": "q = (1/7, 0, 0)", "equivalent_wavevectors": 6, "frequency_cm-1": 29, "speed_km_per_s": 3.0, "lifetime_ps": 43, "percent_of_heat": 4.4}, {"branch": 1, "at": "q = (1/7, 0, 0)", "equivalent_wavevectors": 6, "frequency_cm-1": 28, "speed_km_per_s": 2.8, "lifetime_ps": 40, "percent_of_heat": 3.5}, {"branch": 1, "at": "q = (1/7, 1/7, 1/3)", "equivalent_wavevectors": 12, "frequency_cm-1": 53, "speed_km_per_s": 2.4, "lifetime_ps": 28, "percent_of_heat": 2.5}], "heat_capacity_weighted_anharmonic_linewidth_percent_of_frequency": 2.7, "cubic_forces_at_classical_thermal_displacements_percent_of_harmonic": 20, "four_phonon_percent_of_heat_carrying_phonons_scattering": 7, "tunnelling_percent_of_conductivity": 4}, "ground_state": {"method": "r²SCAN", "program": "dft", "energy_above_hull_meV_per_atom": 0, "magnetic_order": "none"}, "notes_on_the_results": {"notes": ["The conductivity would be 8% higher without four-phonon scattering, and 1% higher in the relaxation-time approximation.", "Our own correction for the longest sound waves, which phono3py's mesh samples poorly, gives 21% of the conductivity.", "The grains' walls are taken to scatter every phonon. The conductivity in grains includes 0.28 W/(m K) of tunnelling, which was calculated again with the walls' scattering added to the modes' widths. The values by axis within one grain include tunnelling.", "Tunnelling isn't calculated again for the mean values without four-phonon scattering and with one isotope of each element, but is held at 0.28 W/(m K).", "By the fitted force constants, the lowest optical mode at Γ is 61 cm⁻¹, moving the atoms mostly perpendicular to c, with 89% of its kinetic energy on Rb (54% on Rb1 and 35% on Rb2); and the lowest mode of the waves that double the cell, at A, is 34 cm⁻¹, moving the atoms mostly perpendicular to c, with 79% of its kinetic energy on Rb (52% on Rb2 and 27% on Rb1) and 19% on Mg (13% on Mg2). Under 40 cm⁻¹ the fit can be off by tens of cm⁻¹, and can hide a weak instability. A mode can be low because its atoms are heavy, so these shares needn't show which atom is held most loosely.", "A separate calculation of its harmonic spectrum, by frozen waves, found no imaginary mode at its own wavevectors."]}, "run_times": {"this_property": ["Drawing of randomly displaced supercells: 2 s on 4 vCPUs (AMD EPYC).", "r²SCAN single point, 48 runs: from 8 s (120 atoms, 3 k-points) to 30 s (150 atoms, 8 k-points) on 16 vCPUs (AMD EPYC), summing to 12 min.", "r²SCAN DFPT permittivity and Born charges with their ground state (30 atoms, 32 k-points, further k-points of its own for the field's response): 18 s on 16 vCPUs (AMD EPYC).", "phono3py and FourPhonon, phonon Boltzmann transport with three-phonon scattering and randomly sampled four-phonon processes, after a fit of force constants to given forces (30 atoms, 147 three-phonon q-points): 3.2 min on 16 vCPUs (AMD EPYC).", "Together these used 4.2 vCPU-hours."]}}